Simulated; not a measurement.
{"formula": "Cs3BaGe2Cl9", "space_group": "P-3m1", "property": "band gap", "method": {"name": "HSE06, without phonons or spin–orbit coupling, but for the values that name the coupling", "program": "dft", "known_error": "In our tests on 31 oxides and halides of Zn, Cd, Ga, In, Ge, Sn or Sb, HSE06's gap was nearly always narrower than the measured one, by 0.55 eV on average."}, "notes": ["The change that spin–orbit coupling makes to the gap is from HSE06 made self-consistent with it."], "structure": {"cell": {"a": 7.652, "c": 9.709}, "sites": [["Cs", "1a", 0, 0, 0], ["Cs", "2d", "1/3", "2/3", 0.2983], ["Ba", "1b", 0, 0, 0.5], ["Ge", "2d", "1/3", "2/3", 0.846], ["Cl", "3e", 0.5, 0, 0], ["Cl", "6i", 0.1756, 0.8244, 0.6885]], "relaxed_in": "r²SCAN+rVV10", "starting_structure": "a calculated one from the Alexandria database"}, "values": {"band_gap_eV": 3.32, "gap_type": "direct", "valence_top_at": "Γ", "conduction_bottom_at": "Γ", "least_direct_gap_eV": 3.32, "band_gap_with_spin_orbit_eV": 3.22, "least_direct_gap_with_spin_orbit_eV": 3.22}, "ground_state": {"method": "r²SCAN+rVV10", "program": "dft", "energy_above_hull_meV_per_atom": 68, "band_gap_eV": 2.8, "magnetic_order": "none"}, "run_times": {"this_property": ["HSE06 single point with band energies, 2 runs (15 atoms): 10 s (18 k-points, bands at 1 k-point) and 18 s (9 k-points, bands at 2 k-points) on 16 vCPUs.", "r²SCAN+SOC single point with band energies (15 atoms, 18 k-points, with a search for the band edges over many further k-points): 17 s on 16 vCPUs (Intel Xeon).", "HSE06+SOC single point (15 atoms, 9 k-points): 48 s on 16 vCPUs (Intel Xeon).", "r²SCAN single point, 2 runs (15 atoms): 8 s (18 k-points) and 18 s (100 k-points) on 4 vCPUs (Intel Xeon).", "r²SCAN single point with band energies, 2 runs (15 atoms, 18 k-points): 16 s (bands at 3 k-points) and 24 s (bands at 24 k-points) on 4 vCPUs (Intel Xeon).", "Together these used 29 vCPU-minutes."]}}